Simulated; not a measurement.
{"formula": "AgZn2Al2", "space_group": "R-3m", "property": "electric field gradients and quadrupole couplings", "method": {"name": "r²SCAN", "program": "dft", "known_error": "In our tests on 74 crystals, 83 quadrupole couplings of various elements lay typically 10% from the measured ones, and within 25% four times in five, though small ones can be far off."}, "notes": ["The gradients are for atoms at rest. Vzz is the tensor's principal value of largest size. A coupling is the size of eQVzz/h, for the isotope's tabulated quadrupole moment Q (Stone, IAEA, INDC(NDS)-0833, 2021)."], "caution": "Some of these results are doubtful; see the notes after them.", "structure": {"cell": {"a": 2.862, "c": 32.925}, "sites": [["Ag", "3a", 0, 0, 0], ["Zn", "6c", 0, 0, 0.4], ["Al", "6c", 0, 0, 0.1321]], "relaxed_in": "r²SCAN", "starting_structure": "a calculated one from the Alexandria database"}, "values": {"sites": {"Ag": {"Vzz_1e21_V_per_m2": 3.22, "asymmetry": 0.0}, "Zn": {"Vzz_1e21_V_per_m2": -2.51, "asymmetry": 0.0, "isotope": "67Zn", "quadrupole_coupling_size_MHz": 7.42, "highest_NQR_line_MHz": 2.23}, "Al": {"Vzz_1e21_V_per_m2": -0.35, "asymmetry": 0.0, "Vzz_axis": "along c", "isotope": "27Al", "quadrupole_coupling_size_MHz": 1.24, "highest_NQR_line_MHz": 0.371}}}, "ground_state": {"method": "r²SCAN", "program": "dft", "energy_above_hull_meV_per_atom": 27, "magnetic_order": "none"}, "notes_on_the_results": {"notes": ["By Löwdin's projections, Al's p orbital along the axis of Vzz holds 0.93 electrons, and the two across it 0.74 each on average. These counts move charge from anions to cations, so they compare only between sites with like neighbours, and to about 0.03 electron. In our tests an imbalance of under 0.2 electron followed the gradient poorly.", "At Ag and Zn, a coarser mesh of k-points may change the gradient by up to a quarter, or by 0.04 × 10²¹ V/m² where it is small."]}, "run_times": {"this_property": ["r²SCAN single point with electric field gradients (5 atoms, 5,488 k-points): 10 s on 16 vCPUs (AMD EPYC).", "r²SCAN single point with electric field gradients (5 atoms, 2,738 k-points): 18 s on 4 vCPUs (AMD EPYC).", "r²SCAN single point (5 atoms, 1,352 k-points): 16 s on 4 vCPUs (AMD EPYC).", "Together these used 4.9 vCPU-minutes."]}}